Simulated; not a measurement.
{"formula": "Fr2YCuBr6", "space_group": "Fm-3m", "property": "effective masses", "method": {"name": "r²SCAN+rVV10 without spin–orbit coupling or phonons, as the bare bands' conductivity masses, averaged over each edge's carriers at 300 K", "program": "The DFT code and BoltzTraP2 26.3.1", "known_error": "In our tests against HSE06 with spin–orbit coupling, r²SCAN's mean masses were 8% off for the electrons of 12 semiconductors and 13% off for the holes of nine, which were mostly too light."}, "notes": ["The distance to the next band is the least at one k-point, among the states within 0.1 eV of the edge.", "Spin–orbit coupling on its heavy atoms can change the masses markedly.", "Spin–orbit coupling splits a degenerate valence top, and in our tests on nine cubic crystals made the holes' density-of-states mass 1.8 times lighter.", "The remaining notes are on the crystal's structure and ground state.", "Nearly all the compounds of Fr from which the hull is built are copies of like elements' compounds, so a missing competing phase is likelier than usual.", "r²SCAN binds monovalent Cu in halides too weakly against divalent Cu and the metal, by 0.3 to 0.5 eV for each Cu atom in our tests against measurement. So it makes the real CuCl, CuBr and CuI unstable, and halides with less Cu too stable.", "r²SCAN+rVV10 puts Cu's and Ag's filled d levels too high, so such a compound's gap is typically 1 to 2 eV too narrow, and can close."], "caution": "Some of these results are doubtful; see the notes after them.", "values": {"electron_mass_mₑ": 0.47, "electron_density_of_states_mass_mₑ": 0.96, "effective_density_of_conduction_states_at_300_K_per_cm3": 2.4e+19, "conduction_bottom_at": "X", "distance_to_the_next_conduction_band_eV": 0.06, "hole_mass_mₑ": 2.0, "hole_density_of_states_mass_mₑ": 12, "effective_density_of_valence_states_at_300_K_per_cm3": 9.8e+20, "valence_top_at": "L", "distance_to_the_next_valence_band_eV": 0.0}, "structure": {"cell": {"a": 10.924}, "sites": [["Fr", "8c", 0.25, 0.25, 0.25], ["Y", "4a", 0, 0, 0], ["Cu", "4b", 0.5, 0.5, 0.5], ["Br", "24e", 0.2551, 0, 0]], "relaxed_in": "r²SCAN+rVV10", "starting_structure": "a guess, made by putting other elements into another crystal's structure, with its cell estimated from like compounds, by learned potentials and a fit to DFT's volumes"}, "ground_state": {"method": "r²SCAN+rVV10", "program": "dft", "energy_above_hull_meV_per_atom": 27, "magnetic_order": "none"}, "notes_on_the_results": {"notes": ["Two bands meet at the valence top, to within 5 meV.", "HSE06 puts the conduction bottom at Γ, so the electrons' masses may differ from these."]}, "run_times": {"this_property": ["r²SCAN+rVV10 single point with band energies, 3 runs (10 atoms, 3×3×3 k-mesh): from 19 s (bands at 1 k-point) to 25 s (bands at 16 k-points) on 4 vCPUs (Intel Xeon), summing to 66 s.", "r²SCAN+rVV10 single point with band energies, 4 runs (10 atoms, 3×3×3 k-mesh): from 22 s (bands at 96 k-points) to 35 s (bands at 244 k-points) on 16 vCPUs (Intel Xeon), summing to 2.0 min.", "BoltzTraP2, band interpolation and Boltzmann transport (10 atoms, 6 bands, 327 irreducible k-points): 9 s on 4 vCPUs (Intel Xeon).", "Together these used 37 vCPU-minutes."]}}